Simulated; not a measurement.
{"formula": "LaMg7", "space_group": "P-6m2", "property": "electric field gradients and quadrupole couplings", "method": {"name": "r²SCAN", "program": "dft", "known_error": "In our tests on 74 crystals, 83 quadrupole couplings of various elements lay typically 10% from the measured ones, and within 25% four times in five, though small ones can be far off."}, "notes": ["The gradients are for atoms at rest. Vzz is the tensor's principal value of largest size. A coupling is the size of eQVzz/h, for the isotope's tabulated quadrupole moment Q (Stone, IAEA, INDC(NDS)-0833, 2021). A site's number counts its element's sites in the structure's order."], "caution": "Some of these results are doubtful; see the notes after them.", "structure": {"cell": {"a": 6.74, "c": 5.197}, "sites": [["La", "1a", 0, 0, 0], ["Mg", "1d", "1/3", "2/3", 0.5], ["Mg", "3j", 0.5059, 0.4941, 0], ["Mg", "3k", 0.8252, 0.1748, 0.5]], "relaxed_in": "r²SCAN", "starting_structure": "a calculated one from the Alexandria database"}, "values": {"sites": {"La": {"Vzz_1e21_V_per_m2": 3.63, "asymmetry": 0.0, "Vzz_axis": "along c", "isotope": "139La", "quadrupole_coupling_size_MHz": 18.1, "highest_NQR_line_MHz": 3.87}, "Mg1": {"Vzz_1e21_V_per_m2": -0.21, "asymmetry": 0.0, "isotope": "25Mg", "quadrupole_coupling_size_MHz": 1.0, "highest_NQR_line_MHz": 0.301}, "Mg2": {"Vzz_1e21_V_per_m2": -0.78, "asymmetry": 0.94, "isotope": "25Mg", "quadrupole_coupling_size_MHz": 3.74, "highest_NQR_line_MHz": 1.0}, "Mg3": {"Vzz_1e21_V_per_m2": -0.48, "asymmetry": 0.04, "isotope": "25Mg", "quadrupole_coupling_size_MHz": 2.3, "highest_NQR_line_MHz": 0.691}}}, "ground_state": {"method": "r²SCAN", "program": "dft", "energy_above_hull_meV_per_atom": 130, "magnetic_order": "none"}, "notes_on_the_results": {"notes": ["At La, a coarser mesh of k-points changes the gradient by 8%.", "At Mg1, Mg2 and Mg3, a coarser mesh of k-points may change the gradient by up to a quarter, or by 0.04 × 10²¹ V/m² where it is small.", "Where the asymmetry is near 1, Vzz's sign and axis say little."]}, "run_times": {"this_property": ["r²SCAN single point with electric field gradients (8 atoms, 2,304 k-points): 19 s on 16 vCPUs (Intel Xeon).", "r²SCAN single point with electric field gradients (8 atoms, 1,200 k-points): 40 s on 4 vCPUs (Intel Xeon).", "Together these used 7.7 vCPU-minutes."]}}